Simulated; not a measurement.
{"formula": "Ag4SbSe5", "space_group": "I4/m", "property": "orbital make-up of the electronic states", "method": {"name": "r²SCAN, with Löwdin's projections of the states", "program": "our DFT code", "known_error": "In our tests on 61 crystals, our DFT code and VASP agreed within 0.05 eV on a centre and 1 point on a share nine times in ten, but another choice of orbitals often changes a share by 10 to 60% of itself, and typically moves a centre by 0.1 eV, or by 0.3 for an early metal's d and 0.7 for a metal's p."}, "notes": ["Our DFT code projects the states on free atoms' orbitals, made orthogonal by Löwdin's method, and our own script averages over energy, so counts and shares are approximate.", "A shell's centre is the mean energy of the middle 80% of its filled states, over all its element's atoms, and its marks are the means around their 10% and 90% points. Its count includes its share of the bonds, so a formally empty shell has one too.", "Energies are from the Fermi level, and states are counted down to −12 eV, or −17 for Sb 5s, Sb 5p and Se 4p. A shell may have gaps between its marks, so its centre is a mean and needn't be a level. Weight in a distant band can pull a mark far out, and the centre too.", "Densities of states are of both spins, and are converged to about 5%, except beside narrow peaks and in dips. Those at the Fermi level are averaged over about 0.1 eV, so beside a steep edge they take in its tail.", "The rest of the states lies in shells that aren't named, such as most elements' outer s, or in no orbital, as between the atoms. Most metals' empty p shells aren't projected on, so their neighbours' counts and shares take in part of that weight.", "These states are calculated without spin–orbit coupling, which would split Sb 5p and Se 4p."], "structure": {"cell": {"a": 8.867, "c": 5.528}, "sites": [["Ag", "8h", 0.2049, 0.3936, 0], ["Sb", "2a", 0, 0, 0], ["Se", "2b", 0, 0, 0.5], ["Se", "8h", 0.0864, 0.7004, 0]], "relaxed_in": "r²SCAN", "starting_structure": "a calculated one from the Alexandria database"}, "values": {"filled_shells": {"Ag 4d": {"electrons_per_atom": 9.7, "centre_eV": -3.95, "lower_mark_eV": -5.0, "upper_mark_eV": -2.5}, "Sb 5s": {"electrons_per_atom": 1.8, "centre_eV": -9.22, "lower_mark_eV": -14.2, "upper_mark_eV": -2.5}, "Sb 5p": {"electrons_per_atom": 2.5, "centre_eV": null, "lower_mark_eV": null, "upper_mark_eV": -1.4}, "Se 4p": {"electrons_per_atom": 4.6, "centre_eV": -3.04, "lower_mark_eV": -5.5, "upper_mark_eV": -0.6}}, "states_at_the_fermi_level_per_eV_per_atom": 0.49, "mean_states_per_eV_per_atom_in_ranges_from_the_fermi_level": {"−1.5 to 0 eV": 0.57, "−0.3 to 0 eV": 0.53, "0 to 0.3 eV": 0.49, "0 to 1.5 eV": 0.22}, "shares_at_the_fermi_level_percent": {"Se 4p": 70, "Ag 4d": 18, "Sb 5s": 4, "Sb 5p": 3, "the rest": 5}, "states_at_the_fermi_level_per_eV_per_atom_of_its_element": {"Ag 4d": 0.22, "Sb 5s": 0.18, "Sb 5p": 0.15, "Se 4p": 0.68}}, "ground_state": {"method": "r²SCAN", "program": "our DFT code", "energy_above_hull_meV_per_atom": 27, "magnetic_order": "none"}, "notes_on_the_results": {"notes": ["Part of Sb 5p lies far down, among the s bands, which pull its lower mark down to −13.2 eV, and can pull its centre too, which comes out at −5.07 eV, so neither is given as a value.", "Within 1.5 eV of the Fermi level the density of states, per eV and atom and averaged over about 0.1 eV, is highest (0.69) at the lower end of that range. Within 1.5 eV of the Fermi level it is lowest (0.034) at +0.95 eV."]}, "run_times": {"this_property": ["Our DFT code, r²SCAN single point with density of states (10 atoms, 8×8×8 k-mesh, 14×14×14 k-mesh for the density of states): 40 s on 16 vCPUs (AMD EPYC)."]}}